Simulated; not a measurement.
{"formula": "MnGeO4", "space_group": "I4_1md", "property": "a calculation that gave no result", "of": {"calculation": "magnetocrystalline anisotropy", "settings": {"functional": "r2SCAN", "self-consistent": false}}, "method": {"name": "magnetocrystalline anisotropy, for the crystal as relaxed in r²SCAN+U (U = 1.7 eV on Mn)", "program": "dft"}, "notes": ["The remaining notes are on the crystal's structure and ground state.", "In our tests on oxides, the gap in r²SCAN with a U missed measured ones by 0.5 eV on average, and was about as often too wide as too narrow.", "r²SCAN+U can choose the wrong magnetic order, or give one to a crystal that really has none."], "structure": {"cell": {"a": 6.217, "c": 5.774}, "sites": [["Mn", "4a", 0, 0, 0], ["Ge", "4a", 0, 0, 0.4986], ["O", "8b", 0, 0.3058, 0.5012], ["O", "8b", 0, 0.3062, 0.9983]], "relaxed_in": "r²SCAN+U (U = 1.7 eV on Mn)", "starting_structure": "a calculated one from the Alexandria database"}, "ground_state": {"method": "r²SCAN+U", "program": "dft", "energy_above_hull_meV_per_atom": 1, "magnetic_order": "antiferromagnetic"}, "notes_on_the_results": {"notes": ["The anisotropy is not settled, since spin–orbit coupling cants the spins or mixes the levels too strongly for second variation to hold. Second variation gives K = −0.340 MJ/m³, which isn't given as a value. Spin–orbit coupling is added to the collinear state by second variation. In r²SCAN the spin moments within atomic spheres are Mn ±2.47 μB. This calculation leaves out the U, so its moments and gap differ from the ground state's. Without spin–orbit coupling, and on a rough k-mesh, the gap is about 1.4 eV. The finest k-mesh has 384 points, with 128 empty bands and a smearing of 0.05 eV."]}, "run_times": {"this_calculation": ["r²SCAN single point with force-theorem magnetic anisotropy, 2 runs (24 atoms, 48 k-points, spin-polarised): 36 s and 2.0 min (384-point k-mesh for the non-self-consistent bands) on 16 vCPUs (AMD EPYC).", "pymatgen, Ewald sums of magnetic dipoles: 1 s on 4 vCPUs (Intel Xeon).", "Together these used 42 vCPU-minutes."]}}